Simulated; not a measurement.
{"step": "Ru(C6H6)(chd)* → Ru(cyclo[CH2CHCHCHCHCH])(C6H6)* + H*", "covered_by": "O*, 10 in the cell, or 5.9 a nm²", "abbreviations": {"chd": "1,3-cyclohexadiene, C6H8", "C6H6": "benzene, C6H6"}, "face": "Ru(10-15)", "about": "Part of a network of reactions for the thermal atomic layer deposition of Ru on itself. The slab was cut from the crystal at rev-vdW-DF2's lattice (a = 2.711, c = 4.276 Å), and is 7.2 Å thick, with its lowest 50% of atoms held. It has narrow (0001) terraces, between steps of both close-packed sorts. In rev-vdW-DF2's tests of this slab with Cl, CO and an adatom, a finer k-mesh than the energies' moved an energy of adsorption by up to 0.01 eV (0.6%), a wider cell (where the site was the same) by 0.01 eV (0.6%), and more held layers by 0.13 eV (7.0%), where the percentages are of those energies' mean size.", "method": "Plane-wave PAW DFT in our DFT code. rev-vdW-DF2 made the structures and vibrations, from starts that learned potentials proposed, and r²SCAN+rVV10, optB88-vdW and RPBE are single points on those structures. optB88-vdW is close kin to rev-vdW-DF2, so their agreement shows little. RPBE has no dispersion, so it binds large fragments too weakly, to the slab and to each other. A star marks what is adsorbed. Energies are electronic, with no zero-point energy unless they say so. PET-MAD ran with D3 dispersion. The slab is Ru100, with its lowest 50 atoms held, in a cell of 1.69 nm² by 25 Å, with a dipole correction. Its k-mesh is 2×2 shifted for structures and 2×2 shifted for energies, which are extrapolated from a Gaussian smearing of 0.2 eV. Each energy had a search for lower electronic states. rev-vdW-DF2's also tested for a magnet, and the other methods have spin only where it found one. In a bond or a structure the slab's atoms are marked (s) and the layer's (l), and z is from the slab's highest atom under the layer alone. Atoms count as bonded within 1.22 times the sum of their covalent radii plus 0.1 Å, and hollows of different stacking aren't told apart. Wavenumbers are with the slab held still, so by the reduced mass the stretch of a bond to one of its atoms is too low, by up to about half where that atom is much the lighter. The layer is held still too, so the stretch of a heavy atom's bond to one of its light atoms can be several times too low. The layer's copies are spectators, and whatever the equation names is added to them. Every structure has that same count, which stay whole on the slab but are arranged anew, and its energy is taken against the layer alone, as its own search arranged it, which needn't be the lowest way. What is added can squeeze the spectators into the rest of a small cell, which can cost more than on a wide face at this coverage. Only a metal atom that is added, bare or in a complex, may bond to spectators, and not if one of its ligands is their like. Any other bond to one counts as another species, and so as another step. Whether such a layer would form, or last at a process's temperature, isn't tested here. Each reactant and product is at its lowest found, in a cell of its own with the whole layer. But Ru(C6H6)(chd)* was sought by landing the free molecule, so a lower form may lie behind a barrier. A path may pass through such a form, and the values still count from the given one.", "the_layer_alone_in_rev-vdW-DF2": {"copies_by_their_bonds": {"O to 3 Ru": 8, "O to 2 Ru": 2}}, "search": "The learned potential PET-MAD began 18 scans and 40 guesses with the bonds half made, tried tops in 128 further arrangements of the spectators, and refined the lowest. Another search began from a low pose of Ru(C6H6)(chd)* that DFT had relaxed, and DFT also tried pulling that apart. DFT tried only the lowest few paths, and a lower one may exist. Moves between sites, of the spectators too, are taken to be faster than the step.", "known_errors": ["Against 15 barriers of small molecules on Ru, Rh, Ir and NiAl, derived from measurements (three are those of functionals that match molecular beams, one of them RPBE), the mean absolute error was 0.41 eV (46% of the mean size) in rev-vdW-DF2, 0.50 (55%) in r²SCAN+rVV10, 0.35 (39%) in optB88-vdW and 0.16 (18%) in RPBE. On average rev-vdW-DF2 put the 7 from the gas 0.56 eV (77%) too low, the 5 splittings on the surface 0.29 eV (31%) too low and the 3 recombinations 0.28 eV (22%) too high. In rev-vdW-DF2, 29 differences between them of over 0.2 eV (0.87 on average) were 58% off, and 86% had the right sign. So rev-vdW-DF2 missed our pass mark (0.2 eV and 25%, with differences under 50% off and 85% right in sign). RPBE met it. Trends between faces are barely tested. No measured case had a halogen, a precursor or a large ligand, or was on Mo or a silicide.", "In all 26 whole reactions that were checked against tabulated enthalpies (of metal halides, carbonyls and RuO₄), all four methods put the way from the gaseous precursor to the film too far uphill, by a mean 1.6 to 1.9 eV a molecule (47% to 57% of the mean size). Their spread doesn't show this error, and how it's shared among the steps is unknown.", "That check is of clean faces. Among spectators only two values were checked, water's binding among O on Ru and CO's barrier to burning among O on Rh (with 0.44 of a layer, against the measured 0.5), and the mean absolute error was 0.18 eV (20% of the mean size) in rev-vdW-DF2, 0.33 (37%) in r²SCAN+rVV10, 0.18 (21%) in optB88-vdW and 0.27 (30%) in RPBE. These are too few for a pass.", "A lower arrangement may exist. A fragment that is no step's reactant has seldom had such a start.", "Of 161 random states and tops on covered faces, a search twice as long from another seed found one lower by over 0.1 eV for 29 (18%), by 1.12 eV at most, and only a higher one for 25. It found one for 1 of the 2 that had none.", "In 14 random cases with no spin in the narrower cells, VASP's r²SCAN+rVV10 gave the saddles' heights over their two ends within 0.008 eV of this program's on average (1.0% of their mean size), and 0.04 eV at worst."], "outcome": "The top is a saddle that was converged on DFT's forces, with a negative curvature along its mode. DFT relaxations from its two sides gave the structures before and after it. Those could stop at 0.05 eV/Å, so either may be a shelf and no true minimum.", "top_above_the_reactants_eV": {"covered": {"rev-vdW-DF2": 0.57, "r²SCAN+rVV10": 0.62, "optB88-vdW": 0.56, "RPBE": 0.44, "range": "0.18 eV, 33% of their mean size (0.06 eV without RPBE)"}, "clean": {"rev-vdW-DF2": 0.42, "r²SCAN+rVV10": 0.41, "optB88-vdW": 0.45, "RPBE": 0.61}}, "top_above_the_free_molecule_eV": {"covered": {"rev-vdW-DF2": -2.68, "r²SCAN+rVV10": -3.03, "optB88-vdW": -2.64, "RPBE": 0.39, "range": "3.42 eV, 157% of their mean size (0.39 eV without RPBE)", "signs": "differ, but only by RPBE's"}, "clean": {"rev-vdW-DF2": -3.66, "r²SCAN+rVV10": -4.27, "optB88-vdW": -3.34, "RPBE": -0.41}}, "rise_of_the_top_from_the_clean_face_eV": {"rev-vdW-DF2": 0.98, "r²SCAN+rVV10": 1.24, "optB88-vdW": 0.7, "RPBE": 0.8, "range": "0.54 eV, 58% of their mean size (0.54 eV without RPBE)", "signs": "agree"}, "entrance": "PET-MAD pressed the molecule through the layer onto the slab and lifted it off in several ways, and DFT relaxed only the highest point of the lowest one or two, with the height of its centre held and springs that keep its bonds from stretching far, which can raise it. A point whose layer then moved by over 0.8 Å is passed over, so the easiest way in may be lower. It lay 3.9 Å from the slab, and at -0.68 eV against the free molecule in rev-vdW-DF2. So no clear barrier over the gas was seen, but the potential may hide one further in.", "rates": {"about": "By transition-state theory, at kT/h over the highest in free energy of the top and the two sides, with no tunnelling, diffusion or count of equivalent paths. Where two fragments meet, a constant is per site, and is to be multiplied by both coverages. The adsorbate's atoms vibrate harmonically on a rigid slab, with imaginary modes and those under 50 cm⁻¹ raised to that, which understates the entropy of what is loosely bound. They leave out the layer's own vibrations and the entropy of its arrangements. The products apart have no energy here, so no rise to them is counted.", "°C": [200, 300, 400], "forward": {"rev-vdW-DF2_zero_point_change_to_the_top_eV": -0.17, "rev-vdW-DF2_prefactor_over_the_top_at_300_°C_per_s": "3.4e+13", "log10_rate_constant_per_s": {"rev-vdW-DF2": [9.2, 10.0, 10.6], "r²SCAN+rVV10": [8.6, 9.6, 10.2], "optB88-vdW": [9.3, 10.1, 10.7], "RPBE": [10.6, 11.2, 11.6], "range": [2.0, 1.6, 1.4], "range_without_RPBE": [0.7, 0.5, 0.5]}}, "from_the_gas": {"about": "Of an ideal gas that is trapped at every collision, and then either leaves or takes this step, on 15 sites a nm². It assumes a free way to where the path begins, which may be a ready hole in the layer, so the real chance may be orders of magnitude lower.", "collisions_per_site_and_s_at_10_Pa": [5000.0, 4600.0, 4200.0], "log10_chance_per_collision_if_the_way_in_is_free": {"rev-vdW-DF2": [0.0, 0.0, 0.0], "r²SCAN+rVV10": [0.0, 0.0, 0.0], "optB88-vdW": [0.0, 0.0, 0.0], "RPBE": [-7.7, -7.2, -6.8], "range": [7.7, 7.2, 6.8], "range_without_RPBE": [0.0, 0.0, 0.0]}}}, "in_rev-vdW-DF2": {"apart": {"Ru(C6H6)(chd)*": "Ru to 5 Ru; C to 1 Ru (×4); C to 2 Ru"}, "along_the_path": {"before": {"eV_against_the_top_on_the_structures_mesh": -0.11, "parting_C11–H13_Å": 1.18, "bonded": "Ru to 5 Ru; C to 1 Ru (×5)"}, "top": {"eV_against_the_top_on_the_structures_mesh": 0.0, "parting_C11–H13_Å": 1.53, "bonded": "Ru to 5 Ru; H to 1 Ru; C to 1 Ru (×4); C to 2 Ru"}, "after": {"eV_against_the_top_on_the_structures_mesh": -0.19, "parting_C11–H13_Å": 2.44, "bonded": "Ru to 5 Ru; H to 1 Ru; C to 1 Ru (×4); C to 2 Ru"}}, "at_the_top": {"bonds_to_the_slab_Å": {"Ru1–Ru(s)": [2.62, 2.65, 2.73, 2.77, 2.79], "H13–Ru(s)": [2.0], "C16–Ru(s)": [2.26], "C18–Ru(s)": [2.2], "C20–Ru(s)": [2.26], "C22–Ru(s)": [2.39, 2.52], "C24–Ru(s)": [2.21]}, "own_bonds_Å": {"Ru1–C2": 2.43, "C2–C4": 1.45, "C4–C6": 1.35, "C6–C8": 1.5, "Ru1–C11": 2.38, "C8–C11": 1.52, "Ru1–H13": 1.77, "Ru1–C14": 2.16, "C2–C14": 1.42, "C11–C14": 1.44, "C16–C18": 1.45, "C18–C20": 1.42, "C20–C22": 1.47, "C22–C24": 1.47, "Ru1–C26": 2.23, "C16–C26": 1.47, "C24–C26": 1.47}, "bader_charge_e": -0.03, "bader_charges_e": {"Ru1": 0.33, "C2": -0.09, "C4": -0.01, "C6": -0.04, "C8": 0.03, "C11": -0.07, "C14": -0.1, "C16": -0.11, "C18": -0.1, "C20": -0.1, "C22": -0.16, "C24": -0.13, "C26": -0.11}, "work_function_eV": {"the_layer_alone": 5.87, "with_it": 4.84}, "wavenumbers_cm-1": "701i 56 65 88 104 112 125 141 145 173 191 222 233 243 303 327 337 398 442 476 539 540 548 554 572 590 664 691 729 785 804 809 830 844 863 867 869 892 898 927 930 951 955 962 973 1047 1060 1104 1121 1127 1135 1139 1150 1169 1238 1276 1296 1301 1309 1334 1356 1372 1388 1404 1406 1429 1502 1592 2568 2884 2928 2978 2996 2998 3013 3028 3041 3061 3069 3079 3093", "to_the_nearest_spectators_Å": ["H25–O(l) 2.34", "H12–O(l) 2.41", "H10–O(l) 2.58"], "structure_Å": "Ru1 0.00 0.00 0.71; C2 0.38 1.22 2.77; H3 1.18 1.95 2.67; C4 0.41 0.34 3.93; H5 1.31 0.34 4.55; C6 -0.65 -0.42 4.27; H7 -0.63 -1.04 5.17; C8 -1.90 -0.45 3.44; H9 -2.75 -0.07 4.03; H10 -2.21 -1.49 3.20; C11 -1.83 0.39 2.18; H12 -2.82 0.63 1.78; H13 -1.64 -0.60 1.02; C14 -0.84 1.44 2.08; H15 -1.07 2.38 1.58; C16 2.04 -1.50 1.77; H17 2.23 -0.71 2.52; C18 3.06 -2.53 1.75; H19 3.92 -2.42 2.42; C20 2.77 -3.82 1.22; H21 3.39 -4.67 1.53; C22 1.42 -4.14 0.75; H23 1.18 -5.23 0.98; C24 0.32 -3.25 1.15; H25 -0.51 -3.74 1.68; C26 0.64 -1.91 1.66; H27 0.04 -1.68 2.55; Ru(s) -0.58 1.07 -1.61; Ru(s) 0.72 -1.32 -1.61; Ru(s) -1.87 -1.19 -0.88; Ru(s) 1.38 2.08 -0.18; Ru(s) 2.63 -0.41 -0.12; Ru(s) 4.04 -2.62 -0.22; Ru(s) 2.01 -3.73 -1.53; Ru(s) 0.71 -5.93 -0.88; Ru(s) -0.57 -3.54 -0.86; O(l) -2.62 -4.70 1.37; O(l) -5.15 0.24 1.28; O(l) -3.86 -2.26 1.38"}}, "notes": ["On the clean face, the reactants are still whole on both sides of the saddle, so it only changes how they're bound."], "doubts": ["Some of these results are doubtful; see the notes after them."], "notes_on_the_results": {"doubts": ["Ru(C6H6)(chd)* has a ring that lies on the surface, and holds its Ru by only one carbon, so it's well on the way to splitting.", "Ru(C6H6)(chd)* on the clean face has a ring that lies on the slab, and holds its Ru by only one carbon, so it's well on the way to splitting.", "In rev-vdW-DF2 2 of 4 starts of Ru(C6H6)(chd)* on the clean face didn't stay as they were. The lowest of those became Ru(chd)* + C6H6*, 0.92 eV below the given state, which may be short-lived."]}, "run_times": ["a search for a fragment's layers with the learned potential PET-MAD (140 atoms): 4,876 s on 16 vCPUs (AMD EPYC).", "anneals by molecular dynamics, and relaxations with a learned potential, and not DFT (110 atoms): 48 s on one shared H100.", "relaxations with a learned potential, and not DFT (110 atoms): 1 s on one shared H100.", "rev-vdW-DF2 relaxation of a slab in our DFT code, 5 runs (110 atoms): 116 to 193 s each on 16 vCPUs (AMD EPYC, Intel Xeon).", "rev-vdW-DF2 single point on a slab in our DFT code, with a search for lower electronic states, 4 runs (110 to 137 atoms): 81 to 1,079 s each on 16 vCPUs (AMD EPYC, Intel Xeon).", "a search for a fragment's poses with the learned potential PET-MAD (127 atoms): 1,795 s on 16 vCPUs (AMD EPYC).", "a search for a step's saddles with the learned potential PET-MAD, 3 runs (127 to 137 atoms): 2,186 to 5,178 s each on 16 vCPUs (AMD EPYC, Intel Xeon).", "a search for a fragment's poses among spectators with the learned potential PET-MAD (137 atoms): 1,637 s on 16 vCPUs (Intel Xeon).", "rev-vdW-DF2 search for a saddle and its ends in our DFT code, with the learned potential PET-MAD choosing the steps, 3 runs (137 atoms): 2,724 to 3,135 s each on 16 vCPUs (AMD EPYC, Intel Xeon).", "r²SCAN+rVV10 single point on a slab in our DFT code, with a search for lower electronic states, 2 runs (110 to 137 atoms): 335 to 1,155 s each on 16 vCPUs (AMD EPYC, Intel Xeon).", "optB88-vdW single point on a slab in our DFT code, with a search for lower electronic states, 2 runs (110 to 137 atoms): 96 to 129 s each on 16 vCPUs (AMD EPYC, Intel Xeon).", "RPBE single point on a slab in our DFT code, with a search for lower electronic states, 2 runs (110 to 137 atoms): 61 to 85 s each on 16 vCPUs (AMD EPYC).", "rev-vdW-DF2 force constants of an adsorbate by finite differences in our DFT code, 5 runs (137 atoms): 1,512 to 2,275 s each on 16 vCPUs (Intel Xeon)."]}